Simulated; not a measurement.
{"formula": "Pd3Zn", "space_group": "I4/mmm", "property": "plasma frequency and Fermi velocity", "method": {"name": "r²SCAN", "program": "The DFT code and BoltzTraP2 26.3.1", "known_error": "In our tests on 28 metals, its plasma frequencies missed the measured ones by 13% in the median and were mostly too high, most of all in the magnets Fe and FeSn, at 1.7 and 2.6 times the measured."}, "notes": ["BoltzTraP2 interpolated the bands from 2669 irreducible k-points. The sums over the Fermi surface are at 300 K, without spin–orbit coupling. The plasma frequency is Drude's, unscreened. All electrons are taken to have one mean free path λ, which isn't calculated. Correlations that make electrons heavier are left out.", "These are the figures of the magnetic order that is given, and can change much with that order."], "caution": "The crystal's structure or ground state is in some doubt; see the notes after the results.", "values": {"plasma_frequency_eV": 4.42, "rms_fermi_velocity_1e5_m_per_s": 3.37, "resistivity_times_mean_free_path_1e-16_ohm_m2": 11.3, "lowest_plasma_frequency_eV": 3.21, "highest_plasma_frequency_eV": 4.92, "resistivity_times_mean_free_path_along_best_axis_1e-16_ohm_m2": 9.42, "resistivity_times_mean_free_path_along_worst_axis_1e-16_ohm_m2": 18.8, "spin_polarisation_of_current_percent": 4}, "structure": {"cell": {"a": 3.861, "c": 15.572}, "sites": [["Pd", "4c", 0, 0.5, 0], ["Pd", "4d", 0, 0.5, 0.25], ["Pd", "4e", 0, 0, 0.1257], ["Zn", "4e", 0, 0, 0.3765]], "relaxed_in": "r²SCAN", "starting_structure": "a calculated one from the Alexandria database"}, "ground_state": {"method": "r²SCAN", "program": "dft", "energy_above_hull_meV_per_atom": 25, "magnetic_order": "ferromagnetic", "kind_of_order_is_decided_in_this_method": false}, "notes_on_the_results": {"notes": ["The plasma frequency is 4.92 eV in the ab plane and 3.21 along c, with a root mean square of 4.42.", "The resistivity times λ is 9.42 × 10⁻¹⁶ Ω m² in the ab plane and 18.8 along c, with a harmonic mean of 11.3.", "The mean plasma frequency is 3.19 eV for the majority spin and 3.07 eV for the minority spin, which add in squares. In these sums the two spins have 0.33 and 0.63 states per eV and atom, with root-mean-square velocities of 4.13 and 2.89 × 10⁵ m/s. With one relaxation time, the current's spin polarisation is 4%, in favour of the majority spin.", "The remaining notes are on the crystal's structure and ground state.", "The magnetic order is undecided, since the lowest states are too close to rank with confidence. DFT often gives a metal weak moments that the real one lacks, so this one's may not be real."]}, "run_times": {"this_property": ["r²SCAN single point with band energies, 14 runs (8 atoms, 800 k-points, spin-polarised): from 8 s (bands at 65 k-points) to 51 s (bands at 320 k-points) on 16 vCPUs, summing to 5.2 min.", "BoltzTraP2, band interpolation and Boltzmann transport, 5 runs (8 atoms, 14 bands): from 15 s (65 irreducible k-points) to 64 s (2,669 irreducible k-points) on 4 vCPUs (Intel Xeon), summing to 2.6 min.", "Together these used 93 vCPU-minutes."]}}